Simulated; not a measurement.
{"formula": "SrMg5Sn2", "space_group": "Immm", "property": "Mössbauer parameters", "of": {"nucleus": "119Sn"}, "method": {"name": "r²SCAN", "program": "dft", "known_error": "In our tests its isomer shifts missed 27 measured ones by 0.12 mm/s on average, and its splittings were typically a quarter off, and too large for tin(II)."}, "notes": ["The parameters are for atoms at rest. Velocities are for the γ ray of 23.87 keV. The splitting has the sign of eQVzz, for the excited level's tabulated quadrupole moment Q of −132 mb (Stone, IAEA, INDC(NDS)-0833, 2021).", "The isomer shift is against CaSnO₃ or SnO₂, from the density at the nucleus by a straight line that is fitted to the measured shifts of 27 sites. How well it ranks similar crystals hasn't been tested.", "Spin–orbit coupling is left out, which can move the gradients at and beside Sn. In our tests it moved some heavy elements' by next to nothing, and Bi's in Bi₂Se₃ by over half."], "structure": {"cell": {"a": 4.53, "b": 8.484, "c": 11.035}, "sites": [["Sr", "2a", 0, 0, 0], ["Mg", "2d", 0.5, 0, 0.5], ["Mg", "8l", 0, 0.181, 0.3557], ["Sn", "4j", 0.5, 0, 0.2384]], "relaxed_in": "r²SCAN", "starting_structure": "a calculated one from the Alexandria database"}, "values": {"sites": {"Sn": {"isomer_shift_mm_per_s": 1.88, "quadrupole_splitting_mm_per_s": 0.34, "Vzz_1e21_V_per_m2": -3.94, "asymmetry": 0.59, "Vzz_axis": "along a"}}}, "ground_state": {"method": "r²SCAN", "program": "dft", "energy_above_hull_meV_per_atom": 47, "magnetic_order": "none"}, "notes_on_the_results": {"notes": ["By Löwdin's projections, Sn's valence shell holds 1.64 s and 4.26 p electrons, of which the p orbital along the axis of Vzz holds 1.45 electrons, and the two across it 1.40 each on average. These counts move charge from anions to cations, so they compare only between sites with like neighbours, and to about 0.03 electron. In our tests an imbalance of under 0.2 electron followed the gradient poorly. In a few test crystals an s electron was worth about +3.6 mm/s of shift, and a p electron −0.4."]}, "run_times": {"this_property": ["r²SCAN single point with electric field gradients, 2 runs (8 atoms): 10 s (864 k-points) and 17 s (2,160 k-points) on 16 vCPUs (AMD EPYC).", "r²SCAN single point (8 atoms, 432 k-points): 25 s on 4 vCPUs (AMD EPYC).", "Together these used 8.9 vCPU-minutes."]}}